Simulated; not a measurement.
{"formula": "C26H32N2NiO2S4", "space_group": "P-1", "property": "spin–orbit splittings at the band edges", "method": {"name": "r²SCAN with spin–orbit coupling", "program": "dft", "known_error": "In our tests on 11 semiconductors with no atom heavier than tellurium, r²SCAN's split-off energies were typically 5% under the measured ones (in Carrier and Wei, arXiv:cond-mat/0403409), while its gaps are usually too narrow, and its spin splittings have had only one test against measurement (Sakano et al., arXiv:1205.3005)."}, "notes": ["The bands, and so the gap, were made self-consistent with spin–orbit coupling, with no atom moved.", "The crystal has an inversion, which with time reversal keeps every level twofold, so no band's spins are split.", "Coordinates of k are in the reciprocal axes of the conventional cell."], "caution": "The crystal's structure or ground state is in some doubt; see the notes after the results.", "values": {"r²SCAN_gap_without_the_coupling_eV": 1.81, "r²SCAN_gap_with_the_coupling_eV": 1.79, "valence_top_at": "near k = (0.33, 0.25, −0.25)", "conduction_bottom_at": "near k = (0.25, 0.08, 0.33)", "valence_spin_splitting_meV": 0, "valence_spin_splitting_coefficient_α_eV_Å": 0, "conduction_spin_splitting_meV": 0, "conduction_spin_splitting_coefficient_α_eV_Å": 0}, "structure": {"cell": {"a": 6.296, "b": 7.533, "c": 14.443, "alpha": 94.76, "beta": 97.59, "gamma": 108.23}, "sites": [["N", "2i", 0.3157, 0.2022, 0.7633], ["H", "2i", -0.0144, 0.7358, 0.4826], ["H", "2i", -0.0165, 0.3219, 0.6835], ["H", "2i", 0.0029, 0.2726, 0.859], ["H", "2i", 0.0708, 0.9609, 0.6283], ["H", "2i", 0.1625, 0.5362, 0.6541], ["H", "2i", 0.1977, 0.4511, 0.9447], ["H", "2i", 0.2586, 0.0706, 0.3181], ["H", "2i", 0.2766, 0.6037, 0.437], ["H", "2i", 0.3266, 0.6452, 0.8202], ["H", "2i", 0.3194, 0.2736, 0.6268], ["H", "2i", 0.3421, 0.1875, 0.9076], ["H", "2i", 0.3452, 0.3015, 0.4612], ["H", "2i", 0.3518, 0.8057, 0.2418], ["H", "2i", 0.4741, 0.0199, 0.8143], ["H", "2i", 0.5035, 0.4529, 0.7146], ["H", "2i", 0.5209, 0.4016, 0.879], ["Ni", "1a", 0, 0, 0], ["C", "2i", -0.0064, 0.7255, 0.8718], ["C", "2i", 0.151, 0.7767, 0.5265], ["C", "2i", 0.1496, 0.4317, 0.7029], ["C", "2i", 0.169, 0.3829, 0.8723], ["C", "2i", 0.1726, 0.5224, 0.8025], ["C", "2i", 0.1985, 0.9036, 0.6082], ["C", "2i", 0.3141, 0.7022, 0.5009], ["C", "2i", 0.3347, 0.3423, 0.6981], ["C", "2i", 0.3508, 0.2934, 0.8597], ["C", "2i", 0.425, 0.1144, 0.3617], ["C", "2i", 0.412, 0.9608, 0.6645], ["C", "2i", 0.4738, 0.2438, 0.4424], ["C", "2i", 0.4722, 0.0982, 0.7536], ["O", "2i", 0.0209, 0.407, 0.195], ["S", "2i", 0.2232, 0.1876, 0.1219], ["S", "2i", 0.215, 0.8339, 0.9607]], "relaxed_in": "r²SCAN+rVV10", "starting_structure": "a measured one from the Crystallography Open Database"}, "ground_state": {"method": "r²SCAN+rVV10", "program": "dft", "energy_above_hull_meV_per_atom": 169, "magnetic_order": "none"}, "notes_on_the_results": {"notes": ["Without the coupling, neither edge is a threefold level that lies clear of the other bands, so no split-off energy is given.", "The remaining notes are on the crystal's structure and ground state.", "Its volume ends 8% smaller than in the measured structure from which it began. The calculation leaves out thermal and zero-point expansion.", "In our tests on crystals of molecules, so narrow a gap in r²SCAN+rVV10 was typically 40 to 50% narrower than HSE06's."]}, "run_times": {"this_property": ["r²SCAN single point, 2 runs (67 atoms): 5 s (18 k-points) and 38 s (72 k-points) on 16 vCPUs.", "r²SCAN single point with band energies, 2 runs (67 atoms, 18 k-points): 19 s (bands at 45 k-points) and 48 s (bands at 83 k-points) on 16 vCPUs (Intel Xeon).", "r²SCAN+SOC single point with band energies (67 atoms, 18 k-points, with a search for the band edges over many further k-points): 55 s on 16 vCPUs (Intel Xeon).", "Together these used 44 vCPU-minutes."]}}